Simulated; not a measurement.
{"formula": "Ba2YF7", "space_group": "C2/c", "property": "orbital make-up of the electronic states", "method": {"name": "r²SCAN, with Löwdin's projections of the states", "program": "our DFT code", "known_error": "In our tests on 61 crystals, our DFT code and VASP agreed within 0.05 eV on a centre and 1 point on a share nine times in ten, but another choice of orbitals often changes a share by 10 to 60% of itself, and typically moves a centre by 0.1 eV, or by 0.3 for an early metal's d and 0.7 for a metal's p."}, "notes": ["Our DFT code projects the states on free atoms' orbitals, made orthogonal by Löwdin's method, and our own script averages over energy, so counts and shares are approximate.", "A shell's centre is the mean energy of the middle 80% of its filled states, over all its element's atoms, and its marks are the means around their 10% and 90% points. Its count includes its share of the bonds, so a formally empty shell has one too.", "What a shell has below the lowest energy that is counted, as in the 2s bands of N, O and F, is left out, so its count can be short.", "Energies are from the valence-band top, and states are counted down to −12 eV, or −17 for Ba 5p. A shell may have gaps between its marks, so its centre is a mean and needn't be a level. Weight in a distant band can pull a mark far out, and the centre too.", "The shares of the highest filled and the lowest empty state are means over any states that are degenerate with them. Those within 0.3 eV can differ, since a flatter band nearby can outweigh that state.", "The rest of the states lies in shells that aren't named, such as most elements' outer s, or in no orbital, as between the atoms. At the lowest empty state it is so large that the named shells are a poor description. Most metals' empty p shells aren't projected on, so their neighbours' counts and shares take in part of that weight.", "The empty d shell of Ba is projected on for the shares, and not for the counts.", "The d shells of Ba and Y are wide enough to take in part of the neighbours' states, so their weight in the filled states can be too high.", "These states are calculated without spin–orbit coupling, which would split Ba 5p.", "The remaining notes are on the crystal's structure and ground state.", "The gap of a halide in r²SCAN is typically 25 to 35% too narrow, by our tests."], "caution": "The crystal's structure or ground state is in some doubt; see the notes after the results.", "values": {"filled_shells": {"Ba 5p": {"electrons_per_atom": 5.9, "centre_eV": -8.69, "lower_mark_eV": -9.0, "upper_mark_eV": -7.2}, "Y 4d": {"electrons_per_atom": 0.9, "centre_eV": -2.15, "lower_mark_eV": -3.0, "upper_mark_eV": -1.2}, "F 2p": {"electrons_per_atom": 5.7, "centre_eV": -1.34, "lower_mark_eV": -2.4, "upper_mark_eV": -0.4}}, "shares_within_0.3_eV_of_the_valence_band_top_percent": {"F 2p": 98, "Ba 5d": 1, "the rest": 1}, "shares_within_0.3_eV_of_the_conduction_band_bottom_percent": {"Ba 5d": 58, "Y 4d": 11, "F 2p": 3, "the rest": 28}, "shares_of_the_highest_filled_state_percent": {"F 2p": 99, "the rest": 1}, "shares_of_the_lowest_empty_state_percent": {"Ba 5d": 33, "Y 4d": 3, "F 2p": 1, "the rest": 64}}, "structure": {"cell": {"a": 13.619, "b": 6.728, "c": 8.099, "beta": 125.43}, "sites": [["Ba", "8f", 0.1785, 0.0061, 0.2579], ["Y", "4e", 0, 0.5134, 0.25], ["F", "4e", 0, 0.8635, 0.25], ["F", "8f", 0.0822, 0.3618, 0.0748], ["F", "8f", 0.126, 0.2586, 0.4549], ["F", "8f", 0.1868, 0.3832, 0.8621]], "relaxed_in": "r²SCAN", "starting_structure": "a calculated one from the Materials Project"}, "ground_state": {"method": "r²SCAN", "program": "our DFT code", "energy_above_hull_meV_per_atom": 39, "magnetic_order": "none"}, "notes_on_the_results": {"notes": ["The highest energy at which Ba 5p holds most of the states is −8.33 eV, and the next band begins 5.40 eV above that.", "The remaining notes are on the crystal's structure and ground state.", "Another structure of this formula, one from the Materials Project in space group P2_1/c, lies 21 meV per atom below the crystal."]}, "run_times": {"this_property": ["Our DFT code, r²SCAN single point with density of states, 2 runs (20 atoms, 5×5×5 k-mesh, 11×11×11 k-mesh for the density of states): 64 to 66 s each on 16 vCPUs (AMD EPYC).", "Of these, the runs added for the analysis of the shells (methods run: r²SCAN) used 17 vCPU-minutes.", "Of these, the runs added for the analysis of the band edges (methods run: r²SCAN) used 18 vCPU-minutes.", "A calculation may also rest on runs that weren't added for it."]}}